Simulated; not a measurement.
{"formula": "Fe2Pt3", "space_group": "Fdd2", "property": "surface energy and work function", "of": {"face": "(0 1 0)", "termination": "Pt, with Fe at 0.73 Å beneath it as cut"}, "method": {"name": "r²SCAN on a slab", "program": "dft", "known_error": "In our r²SCAN tests on four faces of Fe and Ni, work functions were 0.25 to 1.0 eV too low, and Fe's mean surface energy matched measurement; other magnets' are untested."}, "notes": ["The slab was started in the crystal's magnetic order, and no other was tried at the face.", "The surface stress is rough: in our test on one face of a metal, it went from 0.8 to 1.9 N/m with the mesh and the thickness.", "The moments are sizes, for each element's outermost atoms, however deep those lie. Each is within a sphere whose radius is about 0.4 of its atom's shortest bond, so a change in that bond at the face changes the value by that alone.", "The cut breaks 36.1 Fe–Pt (2.58 to 2.81 Å) and 18.0 Pt–Pt (2.67 to 2.92 Å) bonds per nm², for the two new faces together.", "The slab is bare and stoichiometric. A learned potential (PET-OMat) chose its cut and starting positions, from which r²SCAN relaxed it. A reconstruction may have been missed, and no other thickness was tried.", "The values leave out spin–orbit coupling.", "The remaining notes are on the crystal's structure and ground state.", "r²SCAN puts the magnetic metals Cr, Fe and Co too low in energy beside many of their compounds, so one that has been made can seem unstable, most of all where that element is among its competing phases.", "r²SCAN can give a metal moments that are too large, or that the real one lacks, and can choose the wrong order."], "caution": "Some of these results are doubtful; see the notes after them.", "values": {"surface_energy_J_per_m2": 1.93, "work_function_eV": 4.51, "tensile_surface_stress_averaged_over_directions_N_per_m": 2.5, "outer_atoms_move_out_from_slab_middle_A": {"Pt": -0.72}, "moment_within_spheres_of_topmost_atoms_μB": {"Pt": 0.37, "Fe": 3.44}, "their_moment_within_spheres_in_the_crystal_μB": {"Pt": 0.42, "Fe": 3.36}}, "structure": {"cell": {"a": 9.347, "b": 13.047, "c": 4.744}, "sites": [["Fe", "16b", 0.0283, 0.2012, 0], ["Pt", "8a", 0, 0, 0.0366], ["Pt", "16b", 0.0456, 0.1046, 0.5271]], "relaxed_in": "r²SCAN", "starting_structure": "a calculated one from the Alexandria database", "slab": {"atoms": 20, "thickness_A": 13.0, "surface_cell": {"a": 4.74, "b": 5.24, "gamma": 116.9}}}, "ground_state": {"method": "r²SCAN", "program": "dft", "energy_above_hull_meV_per_atom": 86, "magnetic_order": "ferromagnetic"}, "notes_on_the_results": {"notes": ["Relaxing forms new Fe–Pt bonds of 2.59 Å in place of severed ones.", "It moves Pt atoms by up to 1.5 Å, so the values are of a face that has rearranged, and may no longer end as it was cut."]}, "run_times": {"this_property": ["The learned potential PET-OMat, first guess at the structure, which DFT may not use (10 atoms): 11 s on 4 vCPUs (Intel Xeon).", "The learned potential PET-OMat, screening and relaxations of candidate slabs, 3 runs (at most 96 atoms): from 47 s (1 face) to 4.8 min (15 faces) on 16 vCPUs, summing to 6.4 min.", "r²SCAN relaxation in a fixed cell, 2 runs (spin-polarised, cell with vacuum): 10 s (20 atoms, 56 k-points, 10 steps) and 11 s (30 atoms, 48 k-points, 6 steps) on one H100 GPU.", "r²SCAN relaxation in a fixed cell (50 atoms, 21 k-points, spin-polarised, cell with vacuum, 7 steps): 5.0 min on 16 vCPUs (AMD EPYC).", "r²SCAN single point, 4 runs (spin-polarised): from 1.7 min (10 atoms, 1,344 k-points) to 8.0 min (20 atoms, 132 k-points, cell with vacuum) on 16 vCPUs (AMD EPYC), summing to 15 min.", "r²SCAN single point (10 atoms, 1,705 k-points, spin-polarised): 9 s on one H100 GPU.", "r²SCAN single point (50 atoms, 55 k-points, spin-polarised, cell with vacuum): 5.6 min on 16 vCPUs (Intel Xeon).", "Together these used 8.5 vCPU-hours and 31 s of an H100.", "These runs were for 3 cuts of its faces together."]}}